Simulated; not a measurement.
{"formula": "In2SiO5", "space_group": "Pnnm", "property": "spin–orbit splittings at the band edges", "method": {"name": "r²SCAN with spin–orbit coupling", "program": "dft", "known_error": "In our tests on 11 semiconductors with no atom heavier than tellurium, r²SCAN's split-off energies were typically 5% under the measured ones (in Carrier and Wei, arXiv:cond-mat/0403409), while its gaps are usually too narrow, and its spin splittings have had only one test against measurement (Sakano et al., arXiv:1205.3005)."}, "notes": ["The bands, and so the gap, were made self-consistent with spin–orbit coupling, with no atom moved.", "The crystal has an inversion, which with time reversal keeps every level twofold, so no band's spins are split.", "Coordinates of k are in the reciprocal axes of the conventional cell.", "The remaining notes are on the crystal's structure and ground state.", "The gap in r²SCAN is typically 20 to 30% too narrow, by our tests."], "values": {"r²SCAN_gap_without_the_coupling_eV": 2.83, "r²SCAN_gap_with_the_coupling_eV": 2.83, "valence_top_at": "near k = (0, 0, 0.25)", "conduction_bottom_at": "Γ", "valence_spin_splitting_meV": 0, "valence_spin_splitting_coefficient_α_eV_Å": 0, "conduction_spin_splitting_meV": 0, "conduction_spin_splitting_coefficient_α_eV_Å": 0}, "structure": {"cell": {"a": 8.48, "b": 8.612, "c": 6.267}, "sites": [["In", "4e", 0, 0, 0.2425], ["In", "4g", 0.1418, 0.3613, 0], ["Si", "4g", 0.2435, 0.7426, 0], ["O", "4g", 0.0963, 0.1316, 0], ["O", "4g", 0.1103, 0.6046, 0], ["O", "4g", 0.4111, 0.643, 0], ["O", "8h", 0.2243, 0.8506, 0.2143]], "relaxed_in": "r²SCAN", "starting_structure": "a calculated one from the Alexandria database"}, "ground_state": {"method": "r²SCAN", "program": "dft", "energy_above_hull_meV_per_atom": 71, "magnetic_order": "none"}, "notes_on_the_results": {"notes": ["Without the coupling, neither edge is a threefold level that lies clear of the other bands, so no split-off energy is given."]}, "run_times": {"this_property": ["r²SCAN+SOC single point with band energies (32 atoms, 24 k-points, with a search for the band edges over many further k-points): 31 s on 16 vCPUs (AMD EPYC)."]}}